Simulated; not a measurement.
{"formula": "Cs2ZrF6", "space_group": "P-3m1", "property": "elastic stiffness", "method": {"name": "r²SCAN, from the stresses under strains of about 1% with the atoms relaxed, at 0 K", "program": "dft", "known_error": "In our tests of r²SCAN on semiconductors and insulators without moments, the bulk modulus was typically 6% from the measured one (167 crystals), and the shear modulus 4%, mostly too high (57)."}, "notes": ["The constants are the independent ones, in Voigt's notation, with x along a and y in the plane of a and b.", "The first three moduli are a polycrystal's, as Hill's means of Reuss's and Voigt's bounds, and they give the sound speeds and the Debye temperature. The hydrostatic bulk modulus is a single crystal's, in the limit of zero pressure. The minimum conductivity is Cahill's estimate of what vibrations alone would carry in the same solid fully disordered, at high temperature, and isn't the crystal's.", "An elastically stable crystal can still have unstable vibrations.", "The remaining notes are on the crystal's structure and ground state.", "The gap of a halide in r²SCAN is typically 25 to 35% too narrow, by our tests."], "caution": "The crystal's structure or ground state is in some doubt; see the notes after the results.", "values": {"bulk_modulus_GPa": 24.9, "shear_modulus_GPa": 12.2, "young_modulus_GPa": 31.5, "poisson_ratio": 0.29, "elastically_stable": true, "elastic_constants_GPa": {"C11": 43.9, "C12": 19.6, "C13": 17.0, "C33": 32.6, "C44": 14.2, "C14": -2.7}, "density_g_per_cm3": 4.43, "hydrostatic_bulk_modulus_GPa": 24.6, "bulk_modulus_bounds_GPa": [24.6, 25.3], "shear_modulus_bounds_GPa": [11.9, 12.6], "universal_anisotropy_index": 0.32, "bulk_over_shear_modulus": 2.04, "young_moduli_along_x_y_z_GPa": [30.9, 30.9, 23.5], "linear_compressibilities_along_x_y_z_per_TPa": [10.5, 10.5, 19.8], "longitudinal_sound_speed_km_per_s": 3.05, "transverse_sound_speed_km_per_s": 1.66, "mean_sound_speed_km_per_s": 1.85, "debye_temperature_K": 205, "minimum_lattice_thermal_conductivity_W_per_m_K": 0.49}, "structure": {"cell": {"a": 6.4, "c": 4.977}, "sites": [["Cs", "2d", "1/3", "2/3", 0.3023], ["Zr", "1a", 0, 0, 0], ["F", "6i", 0.1521, 0.8479, 0.7771]], "relaxed_in": "r²SCAN", "starting_structure": "a measured one from the Crystallography Open Database"}, "ground_state": {"method": "r²SCAN", "program": "dft", "energy_above_hull_meV_per_atom": 0, "magnetic_order": "none"}, "notes_on_the_results": {"notes": ["The remaining notes are on the crystal's structure and ground state.", "Learned potentials relaxed some other structures of this formula and put them higher, and DFT didn't calculate them, so one may still be lower."]}, "run_times": {"this_property": ["r²SCAN relaxation in a fixed cell for the elastic constants, 5 runs (9 atoms, 150 k-points): from 8 s (1 step) to 16 s (3 steps) on 4 vCPUs, summing to 61 s."]}}